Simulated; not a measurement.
{"formula": "Ca2PaH8", "space_group": "Immm", "property": "magnetic ground state among collinear orders", "method": {"name": "r²SCAN", "program": "dft", "known_error": "On compounds of Ce, Yb and the actinides in our tests, it told rightly whether a magnet has a net moment or is an antiferromagnet in 29 of 41, and gave moments to 30 of 43 that have no magnetic order. Its competing phases and elements may have used any of our builds. Put on one zero, their energies agreed within 0.13 meV per atom in nine of ten, but about one magnetic run in fifty ended in another state."}, "notes": ["The moments are spins alone, and a site's is that within a sphere whose radius is about 0.4 of its atom's shortest bond.", "The values with spin–orbit coupling rest on a further run, with no atom moved and the spins started along c. All the others leave it out.", "The polarisation is averaged over about 0.1 eV.", "Few compounds of Pa have been made, so a missing competing phase is likelier than usual.", "A partly filled 5f shell has several states in r²SCAN, and a calculation can end in one that is up to 0.1 eV per atom above the lowest, with another gap and another ranking of the magnetic orders. In our tests, r²SCAN's volumes for metals with moments on uranium, plutonium or americium ran from 6% too small to 15% too large.", "r²SCAN can give a metal moments that are too large, or that the real one lacks, and can choose the wrong order."], "caution": "Some of these results are doubtful; see the notes after them.", "structure": {"cell": {"a": 3.589, "b": 5.601, "c": 11.157}, "sites": [["Ca", "4i", 0, 0, 0.3219], ["Pa", "2a", 0, 0, 0], ["H", "4h", 0, 0.2307, 0.5], ["H", "4j", 0.5, 0, 0.1365], ["H", "8l", 0, 0.2591, 0.1536]], "relaxed_in": "r²SCAN", "starting_structure": "a calculated one from the Alexandria database"}, "values": {"magnetic_order": "ferromagnetic", "kind_of_order_is_decided_in_this_method": false, "net_moment_μB_per_formula_unit": 1.0, "magnetisation_T": 0.1, "site_moments_μB": {"Pa": 0.7}, "spin_polarisation_at_fermi_level_percent": 92, "with_spin_orbit": {"sizes_of_spin_moments_μB": {"Pa": 0.57}, "net_spin_moment_μB_per_formula_unit": 0.91}, "without_it_on_the_same_k_points": {"sizes_of_spin_moments_μB": {"Pa": 0.71}, "net_spin_moment_μB_per_formula_unit": 1.0}, "list_of_orders": [{"order": "parallel spins", "energy_meV_per_magnetic_atom": 0}, {"order": "spins opposed in none of the Pa–Pa pairs at 3.58 Å, none at 5.58 Å and all at 6.48 Å", "energy_meV_per_magnetic_atom": 0.1}, {"order": "spins opposed in half of the Pa–Pa pairs at 3.58 Å, all at 5.58 Å and half at 6.48 Å", "energy_meV_per_magnetic_atom": 6.6}, {"order": "spins opposed in none of the Pa–Pa pairs at 3.58 Å, all at 5.58 Å and half at 6.48 Å (0.5 μB on Pa)", "energy_meV_per_magnetic_atom": 6.9}, {"order": "spins opposed in all of the Pa–Pa pairs at 3.58 Å, all at 5.58 Å and half at 6.48 Å", "energy_meV_per_magnetic_atom": 23}]}, "ground_state": {"method": "r²SCAN", "program": "dft", "energy_above_hull_meV_per_atom": 0}, "notes_on_the_results": {"notes": ["By their coarse meshes of k-points, the list's energies can be several meV off.", "The moments on protactinium are the spins alone, without the orbital moment, which opposes the spin and is usually as large or larger. The real moments on protactinium, and their order, may be quite different, and in many such metals they vanish.", "The magnetic order is undecided, since an order that lay near or below parallel spins in rougher runs has no final run on this structure. The values are for the lowest that has one.", "This is the lowest state found from seven collinear starts. The list's distances and energies, per Pa, are from rougher runs with fewer k-points, on the structure to which parallel spins first relaxed. With the full k-points, and relaxed only where that promised a gain, the best other state of short period lies 15.4 meV per Pa higher. An order that turns over less often, as with two layers up and two down, or unevenly, as with one spin in four, lies closer to parallel spins, at +7.5 meV per Pa with the full k-points, but isn't counted as the best other state. The list leaves out further states, from +67 up.", "Parallel spins gain 14.4 meV per Pa by a distortion that changes the crystal's symmetry, to which an opposed order led. Much of that gain may come from another filling of the f orbitals, and not from the atoms' moves.", "Another order, which lay 0.1 meV per Pa above parallel spins in the rougher runs, has no final run on this state's structure. So their lead may be smaller.", "The ground state's Fermi level lies about 0.4 eV above a gap of about 1.8 eV, with 1 electron between them for every 11 atoms. The minority spin has a gap of 2.18 eV, with the Fermi level within 0.05 eV of its upper edge. DFT can miss strong correlation in the 5f bands of protactinium, so the real states at the Fermi level may be quite different."]}}